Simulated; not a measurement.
{"formula": "Ba8SrSb6", "space_group": "R-3", "property": "orbital make-up of the electronic states", "method": {"name": "r²SCAN+rVV10, with Löwdin's projections of the states", "program": "our DFT code", "known_error": "In our tests on 61 crystals, our DFT code and VASP agreed within 0.05 eV on a centre and 1 point on a share nine times in ten, but another choice of orbitals often changes a share by 10 to 60% of itself, and typically moves a centre by 0.1 eV, or by 0.3 for an early metal's d and 0.7 for a metal's p."}, "notes": ["Our DFT code projects the states on free atoms' orbitals, made orthogonal by Löwdin's method, and our own script averages over energy, so counts and shares are approximate.", "A shell's centre is the mean energy of the middle 80% of its filled states, over all its element's atoms, and its marks are the means around their 10% and 90% points. Its count includes its share of the bonds, so a formally empty shell has one too.", "Energies are from the valence-band top, and states are counted down to −17 eV. A shell may have gaps between its marks, so its centre is a mean and needn't be a level. Weight in a distant band can pull a mark far out, and the centre too.", "The shares of the highest filled and the lowest empty state are means over any states that are degenerate with them. Those within 0.3 eV can differ, since a flatter band nearby can outweigh that state.", "The rest of the states lies in shells that aren't named, such as most elements' outer s, or in no orbital, as between the atoms. Most metals' empty p shells aren't projected on, so their neighbours' counts and shares take in part of that weight.", "The empty d shells of Ba and Sr are projected on for the shares, and not for the counts.", "The d shells of Ba and Sr are wide enough to take in part of the neighbours' states, so their weight in the filled states can be too high.", "These states are calculated without spin–orbit coupling, which would split Ba 5p and Sb 5p."], "caution": "The crystal's structure or ground state is in some doubt; see the notes after the results.", "structure": {"cell": {"a": 10.132, "c": 21.972}, "sites": [["Ba", "6c", 0, 0, 0.3337], ["Ba", "18f", 0.0012, 0.3323, 0.2324], ["Sr", "3a", 0, 0, 0], ["Sb", "18f", 0.0009, 0.3292, 0.0699]], "relaxed_in": "r²SCAN+rVV10", "starting_structure": "a calculated one from the Alexandria database"}, "values": {"filled_shells": {"Ba 5p": {"electrons_per_atom": 6.0, "centre_eV": -13.84, "lower_mark_eV": -14.3, "upper_mark_eV": -13.6}, "Sb 5s": {"electrons_per_atom": 1.8, "centre_eV": -8.1, "lower_mark_eV": -8.4, "upper_mark_eV": -8.0}, "Sb 5p": {"electrons_per_atom": 5.0, "centre_eV": -1.32, "lower_mark_eV": -2.1, "upper_mark_eV": -0.7}}, "shares_within_0.3_eV_of_the_valence_band_top_percent": {"Sb 5p": 75, "Ba 5d": 17, "Sb 5s": 2, "Sr 4d": 1, "the rest": 4}, "shares_within_0.3_eV_of_the_conduction_band_bottom_percent": {"Ba 5d": 84, "Sr 4d": 6, "Sb 5p": 5, "the rest": 5}, "shares_of_the_highest_filled_state_percent": {"Sb 5p": 87, "Ba 5d": 6, "Sb 5s": 3, "the rest": 4}, "shares_of_the_lowest_empty_state_percent": {"Ba 5d": 88, "Sr 4d": 7, "Sb 5p": 1, "the rest": 4}}, "ground_state": {"method": "r²SCAN+rVV10", "program": "our DFT code", "energy_above_hull_meV_per_atom": 35, "magnetic_order": "none"}, "notes_on_the_results": {"notes": ["The highest energy at which Ba 5p holds most of the states is −13.56 eV, and the next band begins 4.90 eV above that.", "The remaining notes are on the crystal's structure and ground state.", "In r²SCAN+rVV10, a gap as narrow as this crystal's is often half the real one, or less."]}, "run_times": {"this_property": ["Our DFT code, r²SCAN+rVV10 single point with density of states, 2 runs (15 atoms, 4×4×4 k-mesh, 7×7×7 k-mesh for the density of states): 53 s each on 16 vCPUs (AMD EPYC).", "Of these, the runs added for the analysis of the shells (methods run: r²SCAN+rVV10) used 14 vCPU-minutes.", "Of these, the runs added for the analysis of the band edges (methods run: r²SCAN+rVV10) used 14 vCPU-minutes.", "A calculation may also rest on runs that weren't added for it."]}}